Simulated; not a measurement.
{"property": "adsorption energy", "adsorbate": "O2", "adsorbate_name": "oxygen", "adsorbate_formula": "O2", "surface": "Ru(0001), with a full layer of H in fcc hollows", "series": ["Adsorption of light diatomic gases on Ru(0001), with a full layer of H in fcc hollows, changing the molecule", "Adsorption of oxidants on Ru(0001), with a full layer of H in fcc hollows, changing the oxidant", "Adsorption of O2 on Ru(0001), changing how the surface is ended"], "definition": "The energy of the slab with one adsorbate, less those of the relaxed clean slab and the free adsorbate, so that a negative one means binding. It has no zero-point, thermal or spin–orbit term.", "method": "Plane-wave PAW DFT, with a dipole correction and Gaussian smearing of 0.2 eV, extrapolated to none. r²SCAN+rVV10 relaxed the slabs at a cutoff of 570 eV with a shifted 2×2 mesh, and their energies are single points with a shifted 3×3 mesh. rev-vdW-DF2, vdW-DF2 and RPBE each relaxed the lowest structure and its references again, with no search of its own (so a looser form may be lower in it) and with the slab scaled to its own lattice, at 510 eV (570 for vdW-DF2). The free adsorbate is in a box, at Γ with 0.01 eV of smearing. The DFT code's cutoffs are the middle of a smooth edge, and its single points have its search for lower electronic states. The slab's runs have no spin, and that with the adsorbate was tested for a magnetic state.", "slab": "The slab was cut from the bulk crystal, with 4 atomic layers. The lowest 2 are held at the bulk's places. Its cell has 64 Ru and 16 H, and one adsorbate on one side, which is 0.99 per nm².", "search": "The learned potential PET-MAD with D3 and another learned potential proposed poses from 208 starts and 24 further moves. DFT took a few steps in 12 trials, and went on to relax 4. The search was for the whole molecule, and didn't look for its reactions, whose products may lie much lower. Starts were put in contact, so a barrier may lie between the gas and a structure here.", "known_errors": "This sort of face wasn't checked against measurements. On others r²SCAN+rVV10 mostly bound small adsorbates too strongly, with mean errors of 23% for atoms, radicals and CO on bare metals, 31% for other molecules there and 41% on bare conducting compounds. Against the RPA on its own structures, on Cu, Ru, Mo and TiN, r²SCAN+rVV10 bound molecules more strongly by 0.42 eV on average (44%, in 38 cases), and atoms and radicals by 0.45 eV (12%, in 17). rev-vdW-DF2 did so by 21% and 13%. In 70 random cases, two searches that were at least as thorough as this one differed by over 0.05 eV in five (by up to 1.2 eV, or about 50%), and in a sixth only one of them found a minimum with the molecule whole. So a lower structure is missed in a few per cent or more. In 25 cases, 1.3 to 2 times the area moved the energy by 0.02 eV on average (1%), and 0.19 at most. On ten metallic faces two more held layers moved CO's and O's energies by 0.06 eV on average (2%), and by 0.13 at most.", "adsorption_energy_eV": {"r²SCAN+rVV10": -0.64, "rev-vdW-DF2": -0.74, "vdW-DF2": -0.6, "RPBE": 0.02}, "agreement": "The functionals disagree on the sign, which is negative only in r²SCAN+rVV10, rev-vdW-DF2 and vdW-DF2. They span 0.76 eV, or 119% of r²SCAN+rVV10's value.", "lower_product_from_another_start": {"about": "So in r²SCAN+rVV10 the whole adsorbate is at best metastable. The barrier to this wasn't calculated and may be high, and other products may lie lower.", "binding": "It has become HO2 (with H from the slab, bonded to the surface's Ru). Within the slab 3 Ru–H bonds opened.", "energy_from_the_same_zero_eV": {"r²SCAN+rVV10": -1.27, "rev-vdW-DF2": null, "vdW-DF2": null, "RPBE": -0.6}, "why_null": {"rev-vdW-DF2": "It didn't keep this form in that functional. It is split into OH (with H from the slab, bonded to the surface's Ru) and O (bonded to the surface's Ru). Within the adsorbate 1 O–O bond opened. Within the slab 5 Ru–H bonds opened.", "vdW-DF2": "It didn't keep this form in that functional. It is split into OH (with H from the slab, bonded to the surface's Ru) and O (bonded to the surface's Ru). Within the adsorbate 1 O–O bond opened. Within the slab 7 Ru–H bonds opened."}}, "in_r²SCAN+rVV10": {"geometry": {"about": "A bond here is a distance within 0.4 Å of the sum of two covalent radii, or 0.3 Å with H.", "binding": "1 of its O is bonded to 1 Ru of the surface; 1 of its O is bonded to 2 Ru of the surface. Within the slab 3 Ru–H bonds opened and 1 Ru–H bond formed.", "bonds_to_the_surface": {"adsorbate O to surface Ru (which had 3 H among its neighbours)": {"ang": [2.02, 2.11, 2.12], "bond_index_ICOBI": [0.49, 0.37, 0.36]}}, "height_of_its_lowest_O_over_the_outermost_Ru_ang": 1.69, "its_most_changed_bonds_free_and_adsorbed_ang": {"O–O": [[1.205, 1.398]]}, "largest_move_in_the_slab_but_for_H_ang": {"Ru": 0.1}, "shortest_distance_to_its_periodic_images_ang": 9.62}, "parts_of_the_energy_eV": {"straining_the_slab": 1.03, "straining_the_adsorbate": 0.95, "joining_the_two_in_those_shapes": -2.62}, "rVV10's_term_within_the_whole_eV": -0.21, "bader_charges_e": {"net_on_the_adsorbate's_atoms": -0.84, "at_its_closest_bonds_before_and_after": {"adsorbate O": [0.0, -0.4], "surface Ru (which had 3 H among its neighbours)": [0.21, 0.4]}}, "dipole_of_the_free_adsorbate_debye": 0.0, "work_function_clean_and_covered_eV": [5.08, 5.35], "d_band_centre_of_the_clean_site_from_the_fermi_level_eV": {"Ru": -1.82}, "moments_muB": {"free_adsorbate": 2.0, "clean_slab": 0.0, "slab_with_the_adsorbate": 0.0, "of_which_on_the_adsorbate_by_hirshfeld": 0.0}, "vibrations": {"about": "Harmonic and unscaled. The slab is fixed but for atoms bonded to the adsorbate (unless 6.5 or more times as heavy as their partner), so some modes are partly the slab's. The zero-point change is with all of it fixed. The adsorbed list has only modes with over 12% of their kinetic energy on the adsorbate. Modes against the surface are rough, and those under 100 cm⁻¹ aren't listed.", "free_per_cm": [1627], "adsorbed_per_cm": [850, 486, 442, 361, 275, 234, 155, 151, 140], "change_of_zero_point_energy_on_adsorption_eV": 0.06}, "other_relaxed_structures": [{"binding": "No atom of it is within bonding distance of the surface, and it has no ordinary hydrogen bond.", "moment_muB": 1.95, "energy_from_the_same_zero_eV": -0.13}], "structure": {"about": "In Å, from the slab's nearest atom, with z along the outward normal.", "cell_ang": [[10.788, 0.0, 0.0], [-5.394, 9.343, 0.0], [0.0, 0.0, 24.0]], "adsorbate": ["O -0.55 -0.33 1.91", "O -1.73 -1.02 1.65"], "nearest_atoms_of_the_slab": ["Ru 0.00 0.00 0.00", "Ru -2.64 -0.07 0.00", "Ru -1.38 -2.30 -0.01", "H 1.48 -0.81 0.92", "H 0.05 1.68 0.95", "H -4.08 -0.79 0.96", "H -2.72 -3.17 0.96", "H 1.30 -2.29 1.64", "H -2.67 1.54 0.97", "H 0.01 -3.12 0.94", "Ru -4.06 -2.37 -0.06", "Ru 1.38 -2.36 0.05", "Ru -1.33 2.35 -0.05", "Ru 1.38 2.34 -0.05", "H 2.71 1.53 1.00", "Ru 2.77 0.01 -0.06"]}}, "as_the_other_functionals_relaxed_it": {"rev-vdW-DF2": {"lattice_longer_by_percent": 0.5, "bond_from_its_O_to_Ru_ang": 2.03}, "vdW-DF2": {"lattice_longer_by_percent": 3.6, "bond_from_its_O_to_Ru_ang": 2.07}, "RPBE": {"lattice_longer_by_percent": 1.4, "bond_from_its_O_to_Ru_ang": 2.05}}, "orbital_levels_from_the_vacuum_eV": {"about": "An empty level within 1.2 eV of the vacuum is left out.", "r²SCAN+rVV10": {"free_adsorbate": {"highest_filled": -7.38, "lowest_empty": -3.94}}}, "runs_below": "They are those on the slab with its adsorbate, and any that ran out of memory. The references' had like inputs, and are left out with their warnings. The first steps were stopped after six on purpose, which the DFT code can call a failure.", "run_times": ["relaxations with a learned potential, and not DFT (82 atoms): 17 s on one shared H100.", "search for poses with the learned potential PET-MAD-S 1.6.0 and D3 (82 atoms): 448 s on 16 vCPUs (AMD EPYC).", "r²SCAN+rVV10 first steps from several poses in the DFT code, 4 runs (82 atoms): 491 to 1,591 s each on 8 vCPUs (AMD EPYC).", "r²SCAN+rVV10 relaxation, 2 runs (82 atoms): 256 to 586 s each on 8 vCPUs (AMD EPYC).", "r²SCAN+rVV10 forces at displaced structures, for vibrations, in the DFT code (82 atoms): 3,988 s on 8 vCPUs (Intel Xeon).", "r²SCAN+rVV10 single point, 2 runs (82 atoms): 1,036 to 1,143 s each on 16 vCPUs (AMD EPYC).", "r²SCAN+rVV10 single point (82 atoms): 402 s on 8 vCPUs (AMD EPYC).", "rev-vdW-DF2 relaxation, 2 runs (82 atoms): 110 to 687 s each on 8 vCPUs (AMD EPYC).", "rev-vdW-DF2 single point, 2 runs (82 atoms): 91 to 106 s each on 8 vCPUs (AMD EPYC).", "vdW-DF2 relaxation, 2 runs (82 atoms): 184 to 530 s each on 8 vCPUs (AMD EPYC).", "vdW-DF2 single point, 2 runs (82 atoms): 96 to 103 s each on 8 vCPUs (AMD EPYC).", "RPBE relaxation, 2 runs (82 atoms): 102 to 136 s each on 8 vCPUs (AMD EPYC).", "RPBE single point, 2 runs (82 atoms): 104 to 128 s each on 8 vCPUs (AMD EPYC)."]}